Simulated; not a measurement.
{"series": "Films of CaZn5 (space group P6/mmm) with diffuse faces", "what_changes": "the face and the current's direction", "about": "These values are gathered from the members' own records, and the series may have further members that aren't given here. A pair of members is compared in the methods that have both. The methods disagree on it if two put it in opposite orders, each by more than any stated margin, and it's otherwise too close to tell if one is within that margin. Signs are counted likewise. A percentage is null where the mean size is within the margin. Agreement between methods doesn't show that they're right.", "quantities": [{"quantity": "the resistivity at 10 nm and 295 K, in µΩ cm", "methods_and_checks": ["Plane-wave PAW DFT, on perfect crystals, each at its functional's own 0 K lattice. Each film or square line is a flawless single crystal at 295 K, with the bulk's bands, and with walls that are assumed to scatter every electron diffusely. Grain boundaries, liners, surface states and confinement are left out, so the narrowest widths only show that model's limit. It's solved in the relaxation-time approximation, in which each state takes the transport time of the nearest patch of the Fermi surface in the bulk's full Boltzmann solution for scattering by phonons. A mean is over 192 evenly spread orientations, as for long grains in series. This model passed its lab check on elemental metals' films. With diffuse faces the main method differed from 16 measured rises in resistivity of thin single-crystal films, of 6 elemental metals and nearly all from one laboratory, by 39% on average (12 too low), where our limit for passing is 50%, and gave about half of the one magnet's. It differed from 12 less certain values by a factor of 1.5 on average. An earlier study of this model missed a stricter limit on more films. Lines are unchecked. No compound has a firm check. The indices count a conventional cell whose a, b and c are 5.32, 5.32 and 4.17 Å."], "members": [{"member": "(0001), with the current along [11-20]", "r²SCAN": 17.1, "PBEsol": 16.7, "RPBE": 21.6}, {"member": "(0001), with the current at right angles to [11-20]", "r²SCAN": 17.1, "PBEsol": 16.7, "RPBE": 21.6}, {"member": "(10-10), with the current along [0001]", "r²SCAN": 12.3, "PBEsol": 12.4, "RPBE": 15.0}, {"member": "(10-10), with the current at right angles to [0001]", "r²SCAN": 18.8, "PBEsol": 18.4, "RPBE": 23.0}, {"member": "(11-20), with the current along [0001]", "r²SCAN": 12.3, "PBEsol": 12.3, "RPBE": 15.0}, {"member": "(11-20), with the current at right angles to [0001]", "r²SCAN": 21.9, "PBEsol": 21.3, "RPBE": 25.7}, {"member": "(10-11), with the current along [-12-10]", "r²SCAN": 18.9, "PBEsol": 18.5, "RPBE": 23.3}, {"member": "(10-11), with the current at right angles to [-12-10]", "r²SCAN": 22.4, "PBEsol": 21.9, "RPBE": 25.3}], "agreement": {"margin": 0.2, "all methods": {"on_each_member's_sign": {"agree": 8, "disagree": 0}, "on_each_pair's_order": {"agree": 24, "disagree": 1, "too_close_to_tell": 3}}, "PBEsol against r²SCAN": {"on_each_member's_sign": {"agree": 8, "disagree": 0}, "on_each_pair's_order": {"agree": 25, "disagree": 0, "too_close_to_tell": 3}, "mean_difference": -0.325, "mean_absolute_difference_as_percent_of_the_mean_size": 2.0, "mean_absolute_difference_in_changes_between_members_as_percent_of_their_mean_size": 5.9}, "RPBE against r²SCAN": {"on_each_member's_sign": {"agree": 8, "disagree": 0}, "on_each_pair's_order": {"agree": 24, "disagree": 1, "too_close_to_tell": 3}, "mean_difference": 3.71, "mean_absolute_difference_as_percent_of_the_mean_size": 21.1, "mean_absolute_difference_in_changes_between_members_as_percent_of_their_mean_size": 21.1}}}]}